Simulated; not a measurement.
{"formula": "Sc2Zr3Fe2", "space_group": "C2/m", "property": "Bader charges", "method": {"name": "r²SCAN, with Bader's analysis of the density", "program": "our DFT code", "known_error": "In our tests on over 100 crystals, our DFT code's and VASP's mean charges of an element differed by 0.01 e in the median, and by about 0.3 e at most, in perchlorates, where our DFT code's match a calculation with all the electrons."}, "notes": ["A Bader charge is not an oxidation state: in a salt it's usually smaller, and in an alloy it also counts how the atoms share the space.", "Our own script averages the atoms' charges, and gives any maximum of the density on a bond between two like atoms of a non-metal or metalloid to those atoms.", "Electrons between the atoms, as in an electride, count as an atom's unless the density has a maximum there.", "The remaining notes are on the crystal's structure and ground state.", "r²SCAN puts the magnetic metals Cr, Fe and Co too low in energy beside many of their compounds, so one that has been made can seem unstable, most of all where that element is among its competing phases.", "r²SCAN can give a metal moments that are too large, or that the real one lacks, and can choose the wrong order."], "structure": {"cell": {"a": 11.11, "b": 3.379, "c": 8.288, "beta": 116.64}, "sites": [["Sc", "4i", 0.3423, 0, 0.1876], ["Zr", "2a", 0, 0, 0], ["Zr", "4i", 0.1162, 0, 0.4363], ["Fe", "4i", 0.3253, 0, 0.7609]], "relaxed_in": "r²SCAN", "starting_structure": "a calculated one from the Alexandria database"}, "values": {"mean_charges_e": {"Sc": 1.28, "Zr": 0.56, "Fe": -2.12}, "mean_basin_volumes_Å3": {"Sc": 13.5, "Zr": 20.9, "Fe": 24.7}}, "ground_state": {"method": "r²SCAN", "program": "our DFT code", "energy_above_hull_meV_per_atom": 109, "magnetic_order": "antiferromagnetic"}, "run_times": {"this_property": ["Our DFT code, r²SCAN single point with Bader charges (7 atoms, 735 k-points, spin-polarised): 1.7 min on 16 vCPUs (AMD EPYC)."]}}